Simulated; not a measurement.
{"formula": "C4H20B6N2O14", "space_group": "P-1", "property": "spin–orbit splittings at the band edges", "method": {"name": "r²SCAN with spin–orbit coupling", "program": "dft", "known_error": "In our tests on 11 semiconductors with no atom heavier than tellurium, r²SCAN's split-off energies were typically 5% under the measured ones (in Carrier and Wei, arXiv:cond-mat/0403409), while its gaps are usually too narrow, and its spin splittings have had only one test against measurement (Sakano et al., arXiv:1205.3005)."}, "notes": ["The bands, and so the gap, were made self-consistent with spin–orbit coupling, with no atom moved.", "The crystal has an inversion, which with time reversal keeps every level twofold, so no band's spins are split.", "Coordinates of k are in the reciprocal axes of the conventional cell.", "The remaining notes are on the crystal's structure and ground state.", "In a crystal of molecules, the gap in r²SCAN+rVV10 was typically 35 to 45% narrower than by G₀W₀ in our tests."], "values": {"r²SCAN_gap_without_the_coupling_eV": 6.15, "r²SCAN_gap_with_the_coupling_eV": 6.15, "valence_top_at": "near k = (−0.46, 0.42, 0.42)", "conduction_bottom_at": "Γ", "valence_spin_splitting_meV": 0, "valence_spin_splitting_coefficient_α_eV_Å": 0, "conduction_spin_splitting_meV": 0, "conduction_spin_splitting_coefficient_α_eV_Å": 0}, "structure": {"cell": {"a": 5.677, "b": 6.302, "c": 11.583, "alpha": 92.17, "beta": 97.89, "gamma": 116.06}, "sites": [["C", "2i", 0.1008, 0.2515, 0.4951], ["C", "2i", 0.2569, 0.151, 0.5713], ["H", "2i", -0.0118, 0.6093, 0.0844], ["H", "2i", 0.0267, 0.7059, 0.456], ["H", "2i", 0.0542, 0.0479, 0.3416], ["H", "2i", 0.1741, 0.8406, 0.6561], ["H", "2i", 0.167, 0.5496, 0.7504], ["H", "2i", 0.2346, 0.4122, 0.4616], ["H", "2i", 0.2325, 0.8665, 0.2443], ["H", "2i", 0.3711, 0.2743, 0.6495], ["H", "2i", 0.3918, 0.1172, 0.5234], ["H", "2i", 0.3992, 0.0256, 0.8984], ["B", "2i", 0.2012, 0.4382, 0.1439], ["B", "2i", 0.3188, 0.204, 0.0156], ["B", "2i", 0.4412, 0.2213, 0.2353], ["O", "2i", 0.0823, 0.5846, 0.1567], ["O", "2i", 0.1973, 0.3518, 0.0306], ["O", "2i", 0.2862, 0.656, 0.7027], ["O", "2i", 0.308, 0.1268, 0.903], ["O", "2i", 0.3017, 0.0147, 0.2951], ["O", "2i", 0.311, 0.3797, 0.2391], ["O", "2i", 0.4374, 0.146, 0.1104], ["N", "2i", 0.071, 0.9223, 0.6075]], "relaxed_in": "r²SCAN+rVV10", "starting_structure": "a measured one from the Crystallography Open Database"}, "ground_state": {"method": "r²SCAN+rVV10", "program": "dft", "energy_above_hull_meV_per_atom": 44, "magnetic_order": "none"}, "notes_on_the_results": {"notes": ["Without the coupling, neither edge is a threefold level that lies clear of the other bands, so no split-off energy is given."]}, "run_times": {"this_property": ["r²SCAN single point, 2 runs (46 atoms): 6 s (30 k-points) and 13 s (120 k-points) on 16 vCPUs (AMD EPYC).", "r²SCAN single point with band energies, 2 runs (46 atoms, 30 k-points): 6 s (bands at 30 k-points) and 13 s (bands at 110 k-points) on 16 vCPUs (AMD EPYC).", "r²SCAN+SOC single point with band energies (46 atoms, 30 k-points, with a search for the band edges over many further k-points): 23 s on 16 vCPUs (AMD EPYC).", "Together these used 16 vCPU-minutes."]}}